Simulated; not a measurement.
{"formula": "Tl4FeCl6", "space_group": "Cc", "property": "magnetic ground state among collinear orders", "method": {"name": "r²SCAN+U+rVV10 (U = 2.5 eV on Fe)", "program": "dft", "known_error": "On oxides and halides with a U in our tests, it told rightly whether a magnet has a net moment or is an antiferromagnet in 158 of 184, missed measured ordered moments by 0.3 μB on average, and gave an order to 10 of 11 that really have none. Its competing phases and elements may have used any of our builds. Put on one zero, their energies agreed within 0.13 meV per atom in nine of ten, but about one magnetic run in fifty ended in another state."}, "notes": ["The moments are spins alone, and a site's is that within a sphere whose radius is about 0.4 of its atom's shortest bond.", "A label such as Cl2 counts that element's sites, in the structure's order.", "The values with spin–orbit coupling rest on a further run, with no atom moved and the spins started along c. All the others leave it out.", "In our tests on five chlorides and bromides, the gap in r²SCAN with a U was up to 1.5 eV too narrow."], "caution": "Some of these results are doubtful; see the notes after them.", "structure": {"cell": {"a": 17.246, "b": 6.196, "c": 12.685, "beta": 113.19}, "sites": [["Tl", "4a", 0, -0.1117, 0], ["Tl", "4a", 0.0837, 0.4288, 0.3247], ["Tl", "4a", 0.209, 0.0925, 0.7623], ["Tl", "4a", 0.335, 0.3191, 0.2181], ["Fe", "4a", 0.3259, 0.2014, 0.5386], ["Cl", "4a", 0.024, 0.1163, 0.7454], ["Cl", "4a", 0.2022, 0.02, 0.5069], ["Cl", "4a", 0.153, 0.4981, 0.1432], ["Cl", "4a", 0.3008, 0.5448, 0.4552], ["Cl", "4a", 0.4353, 0.0992, 0.4905], ["Cl", "4a", 0.3836, 0.1966, 0.739]], "relaxed_in": "r²SCAN+U+rVV10 (U = 2.5 eV on Fe)", "starting_structure": "a calculated one from the Alexandria database"}, "values": {"magnetic_order": "antiferromagnetic", "kind_of_order_is_decided_in_this_method": false, "net_moment_μB_per_formula_unit": 0.0, "site_moments_μB": {"Fe": [3.47, -3.47], "Cl2": [0.04, -0.04], "Cl4": [0.04, -0.04], "Cl5": [0.04, -0.04], "Cl6": [0.04, -0.04]}, "with_spin_orbit": {"sizes_of_spin_moments_μB": {"Fe": 3.47}}, "without_it_on_the_same_k_points": {"sizes_of_spin_moments_μB": {"Fe": 3.47}}, "list_of_orders": [{"order": "spins opposed in all of the Fe–Fe pairs at 6.20 Å, all at 6.82 Å and half at 8.48 Å", "energy_meV_per_magnetic_atom": -0.6}, {"order": "spins opposed in none of the Fe–Fe pairs at 6.20 Å, all at 6.82 Å and none at 8.48 Å", "energy_meV_per_magnetic_atom": -0.5}, {"order": "the ground state's order (spins opposed in none of the Fe–Fe pairs at 6.20 Å, all at 6.82 Å and all at 8.48 Å)", "energy_meV_per_magnetic_atom": -0.4}, {"order": "spins opposed in all of the Fe–Fe pairs at 6.20 Å, none at 6.82 Å and half at 8.48 Å", "energy_meV_per_magnetic_atom": -0.2}, {"order": "parallel spins", "energy_meV_per_magnetic_atom": 0}]}, "ground_state": {"method": "r²SCAN+U+rVV10", "program": "dft", "energy_above_hull_meV_per_atom": 61}, "notes_on_the_results": {"notes": ["By their coarse meshes of k-points, the list's energies can be several meV off.", "The lowest orders that were compared lie within 1 meV per magnetic atom of each other, so in this method the crystal would order only below about 10 K, if at all, unless other pairs of spins couple more strongly.", "The crystal's relaxation moved far from the starting structure.", "The magnetic order is undecided, since the lowest states are too close to rank with confidence. One of them has a net moment of 4.0 μB per formula unit, and the values are for another. Spins are parallel out to 6.20 Å, and opposed in all of the Fe–Fe pairs at 6.82 Å and in all at 7.34 Å. The spins form alternating (001) layers, 5.8 Å apart. With its spins parallel, the net moment is 4.00 μB per formula unit, which counts the spin outside the spheres too.", "This is the lowest state found from 21 collinear starts. The list's distances and energies, per Fe, are from rougher runs with fewer k-points, on one structure close to the final one. With the two compared states relaxed and with the full k-points, this state lies 0.4 meV per Fe below parallel spins. The order that is lowest in the list has no final run to set against this one, so the pattern of the opposed spins is in doubt. The gap depends on the order: in r²SCAN+U+rVV10 and on the same k-points, another state, with a net moment of 4.0 μB per formula unit, has a gap that is 0.08 eV narrower. In the rougher runs, an opposed order at −0.6 meV per Fe has a gap in r²SCAN+U+rVV10 that is 0.15 eV wider than parallel spins'. The list leaves out further states, from −0.1 up.", "The electrons with a U may settle in several states, and this is the lowest that a search found in this cell."]}}